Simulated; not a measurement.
{"formula": "C10H12O3", "space_group": "P2_1", "property": "band gap under pressure", "method": {"name": "r²SCAN+rVV10, from cells of slightly less and more volume with the shape and atoms relaxed, at 0 K", "program": "dft", "known_error": "In our tests of r²SCAN on nine mostly stiff crystals without moments, the gap's dE/d ln V was on average 1.0 eV from the measured one and its dE/dP 7 meV per GPa, though a soft crystal's error per GPa can be many times that."}, "notes": ["Its molecules, chains or layers are only weakly bound to one another, so the modulus, and any slope per GPa, is rough.", "The remaining notes are on the crystal's structure and ground state.", "In a crystal of molecules, the gap in r²SCAN+rVV10 was typically 35 to 45% narrower than by G₀W₀ in our tests."], "caution": "Some of these results are doubtful; see the notes after them.", "structure": {"cell": {"a": 7.939, "b": 5.218, "c": 10.746, "beta": 109.43}, "sites": [["C", "2a", 0.0134, 0, 0.2075], ["C", "2a", 0.1151, 0.1756, 0.1464], ["C", "2a", 0.1592, 0.6128, 0.7848], ["C", "2a", 0.1806, 0.5524, 0.5586], ["C", "2a", 0.2244, 0.4664, 0.6885], ["C", "2a", 0.2412, 0.4224, 0.4688], ["C", "2a", 0.2772, 0.0591, 0.1261], ["C", "2a", 0.3279, 0.2458, 0.7268], ["C", "2a", 0.3468, 0.2046, 0.5083], ["C", "2a", 0.3894, 0.1161, 0.6372], ["H", "2a", 0.0105, 0.3156, 0.8443], ["H", "2a", 0.103, 0.9576, 0.3076], ["H", "2a", 0.1002, 0.7242, 0.5285], ["H", "2a", 0.1332, 0.8117, 0.7503], ["H", "2a", 0.2081, 0.4936, 0.3686], ["H", "2a", 0.2301, 0.9156, 0.0471], ["H", "2a", 0.3238, 0.3675, 0.0333], ["H", "2a", 0.3645, 0.1783, 0.828], ["H", "2a", 0.354, 0.9531, 0.2147], ["H", "2a", 0.4039, 0.6613, 0.9093], ["H", "2a", 0.3986, 0.1049, 0.4402], ["H", "2a", 0.4717, 0.9471, 0.6696], ["O", "2a", 0.0741, 0.3979, 0.1176], ["O", "2a", 0.2866, 0.6115, 0.9147], ["O", "2a", 0.3917, 0.2418, 0.0994]], "relaxed_in": "r²SCAN+rVV10", "starting_structure": "a measured one from the Crystallography Open Database"}, "values": {"gap_slope_with_pressure_meV_per_GPa": -129, "gap_slope_with_log_volume_eV": 1.77, "least_direct_gap_slope_with_log_volume_eV": -0.02, "hydrostatic_bulk_modulus_GPa": 13.7}, "ground_state": {"method": "r²SCAN+rVV10", "program": "dft", "energy_above_hull_meV_per_atom": 178, "band_gap_eV": 4.1, "magnetic_order": "none"}, "notes_on_the_results": {"notes": ["With 2% less and more volume (steps of 0.02 in ln V), and the shape and atoms relaxed, the pressure changes by +0.29 and −0.25 GPa, which is a bulk modulus of 13.7 GPa. Each 1% of volume changes a by 0.00%, b by 0.64% and c by 0.24%, and the angles too.", "The r²SCAN+rVV10 gap changes by −39 meV when squeezed and by +32 meV when stretched, so dE/d ln V is 1.77 eV and dE/dP is −129.0 meV per GPa.", "The least direct gap changes by +1 meV when squeezed and by 0 meV when stretched, so its dE/d ln V is −0.02 eV and its dE/dP is 1.5 meV per GPa.", "A slope of under 1 eV in the volume is within the method's error, so even its sign is unsure.", "The remaining notes are on the crystal's structure and ground state.", "Its volume ends 8% smaller than in the measured structure from which it began. The calculation leaves out thermal and zero-point expansion."]}, "run_times": {"this_property": ["r²SCAN+rVV10 relaxation in a fixed cell, 9 runs (50 atoms, 96 k-points): from 12 s (1 step) to 1.8 min (10 steps) on 16 vCPUs, summing to 9.7 min.", "r²SCAN+rVV10 single point with band energies, 3 runs (50 atoms, bands at 57 k-points): from 15 s to 33 s (both of those: 24 k-points) on 16 vCPUs (Intel Xeon), summing to 72 s.", "Together these used 2.9 vCPU-hours."]}}